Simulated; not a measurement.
{"formula": "CoRuSn4", "space_group": "I422", "property": "plasma frequency and Fermi velocity", "method": {"name": "r²SCAN", "program": "The DFT code and BoltzTraP2 26.3.1", "known_error": "In our tests on 28 metals, its plasma frequencies missed the measured ones by 13% in the median and were mostly too high, most of all in the magnets Fe and FeSn, at 1.7 and 2.6 times the measured."}, "notes": ["BoltzTraP2 interpolated the bands from 1056 irreducible k-points. The sums over the Fermi surface are at 300 K, without spin–orbit coupling, averaged over magnetic domains. The plasma frequency is Drude's, unscreened. All electrons are taken to have one mean free path λ, which isn't calculated. Correlations that make electrons heavier are left out.", "These are the figures of the magnetic order that is given, and can change much with that order.", "The remaining notes are on the crystal's structure and ground state.", "r²SCAN puts the magnetic metals Cr, Fe and Co too low in energy beside many of their compounds, so one that has been made can seem unstable, most of all where that element is among its competing phases. r²SCAN puts grey tin, the reference for Sn, about 0.1 eV per atom too far below white tin, the metal (against the real difference in Mehl et al., arXiv:2010.07168). So a metal's formation energy can be about 0.1 eV too high for each Sn atom, as our fit to measured intermetallics also finds, with a wide scatter. That changes its energy above the hull only where elemental Sn is a competing phase.", "r²SCAN can give a metal moments that are too large, or that the real one lacks, and can choose the wrong order."], "values": {"plasma_frequency_eV": 3.34, "rms_fermi_velocity_1e5_m_per_s": 5.24, "resistivity_times_mean_free_path_1e-16_ohm_m2": 25.4, "lowest_plasma_frequency_eV": 3.07, "highest_plasma_frequency_eV": 3.46, "resistivity_times_mean_free_path_along_best_axis_1e-16_ohm_m2": 25.1, "resistivity_times_mean_free_path_along_worst_axis_1e-16_ohm_m2": 26.1}, "structure": {"cell": {"a": 6.48, "c": 5.465}, "sites": [["Co", "2a", 0, 0, 0], ["Ru", "2b", 0, 0, 0.5], ["Sn", "8j", 0.1619, 0.6619, 0.25]], "relaxed_in": "r²SCAN", "starting_structure": "a calculated one, made by putting other elements into a structure from the Materials Project or the Crystallography Open Database and relaxing it with the learned potential PET-OMat"}, "ground_state": {"method": "r²SCAN", "program": "dft", "energy_above_hull_meV_per_atom": 86, "magnetic_order": "antiferromagnetic"}, "notes_on_the_results": {"notes": ["The plasma frequency is 3.46 eV in the ab plane and 3.07 along c, with a root mean square of 3.34. On their own k-mesh, these sums have 0.30 states per eV and atom at the Fermi level.", "The resistivity times λ is 25.1 × 10⁻¹⁶ Ω m² in the ab plane and 26.1 along c, with a harmonic mean of 25.4."]}, "run_times": {"this_property": ["r²SCAN single point with band energies, 8 runs (12 atoms, 384 k-points, spin-polarised): from 30 s (bands at 72 k-points) to 1.8 min (bands at 528 k-points) on 16 vCPUs (AMD EPYC), summing to 10 min.", "BoltzTraP2, band interpolation and Boltzmann transport, 4 runs (12 atoms): from 3 s (10 bands, 72 irreducible k-points) to 11 s (14 bands, 1,056 irreducible k-points) on 4 vCPUs (AMD EPYC), summing to 26 s.", "Together these used 2.8 vCPU-hours."]}}